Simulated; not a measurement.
{"formula": "Sr2Ag3GaAl4", "space_group": "P-4m2", "property": "Bader charges", "method": {"name": "r²SCAN, with Bader's analysis of the density", "program": "our DFT code", "known_error": "In our tests on over 100 crystals, our DFT code's and VASP's mean charges of an element differed by 0.01 e in the median, and by about 0.3 e at most, in perchlorates, where our DFT code's match a calculation with all the electrons."}, "notes": ["Sites are numbered by element in the order of the structure's list, and are given only where an element's atoms differ by 0.05 e or more.", "A Bader charge is not an oxidation state: in a salt it's usually smaller, and in an alloy it also counts how the atoms share the space.", "Our own script averages the atoms' charges, and gives any maximum of the density on a bond between two like atoms of a non-metal or metalloid to those atoms.", "Electrons between the atoms, as in an electride, count as an atom's unless the density has a maximum there."], "values": {"mean_charges_e": {"Sr": 1.37, "Ag": -1.67, "Ga": -1.04, "Al": 0.82}, "charges_of_unlike_sites_e": {"Ag1": -1.19, "Ag2": -1.91, "Al1": 0.9, "Al2": 0.89, "Al3": 0.76}, "mean_basin_volumes_Å3": {"Sr": 19.4, "Ag": 30.3, "Ga": 25.9, "Al": 15.5}}, "structure": {"cell": {"a": 4.425, "c": 11.111}, "sites": [["Sr", "2g", 0, 0.5, 0.248], ["Ag", "1a", 0, 0, 0], ["Ag", "2g", 0, 0.5, 0.6321], ["Ga", "1b", 0.5, 0.5, 0], ["Al", "1c", 0.5, 0.5, 0.5], ["Al", "1d", 0, 0, 0.5], ["Al", "2g", 0, 0.5, 0.8688]], "relaxed_in": "r²SCAN", "starting_structure": "a calculated one from the Alexandria database"}, "ground_state": {"method": "r²SCAN", "program": "our DFT code", "energy_above_hull_meV_per_atom": 52, "magnetic_order": "none"}, "run_times": {"this_property": ["Our DFT code, r²SCAN single point with Bader charges (10 atoms, 384 k-points): 36 s on 4 vCPUs (AMD EPYC)."]}}